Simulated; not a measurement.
{"what": "The passage of one Ti atom through graphene with a six-atom hole (one ring) whose 6 rim atoms each carry one F.", "series": ["Metals through graphene with a six-atom hole (one ring) whose 6 rim atoms each carry one F (the metal changes)", "Ti through openings in graphene (the opening changes)"], "method": "Plane-wave PAW DFT in our DFT code, with a smooth cutoff about 570 eV, Gaussian smearing of 0.05 eV, a dipole correction and a search for lower electronic states at each minimum and top. Structures, and every value that names no other method, are from r²SCAN+rVV10 on a shifted 2×2 k-mesh, at its own lattice constant. The values of HSE06+rVV10, rev-vdW-DF2, RPBE are single points at those structures, and not their own minima or saddles. HSE06's rVV10 has our DFT code's own fitted damping. RPBE has no dispersion. Each value under energies includes the change that r²SCAN+rVV10 gave on a shifted 4×4 k-mesh. The periodic cell is neutral, with one guest, and the sheet free-standing, with no substrate, metal film or field. Energies are static, with no zero-point or thermal terms, and with collinear spin and no spin–orbit coupling.", "search": "The learned potential PET-MAD-S 1.6 proposed the structures: it dropped the atom on up to ten spots of each face (or of one, where they're alike) and put it at 16 random places in the sheet, all within 2.3 Å of the defect's middle, and relaxed 2 ways through, of which 2 had their minima relaxed in DFT. The minima and tops given here were then relaxed in r²SCAN+rVV10, with every atom free and the cell fixed, the tops by a climbing elastic band. The atom was also dropped into the widest channel in r²SCAN+rVV10 itself. The path is the lowest over all those hops, which may be joined through copies by symmetry. Hops that looked far lower than the highest weren't climbed. No path was tried on which the atom stays behind in place of one of the sheet's, so a lower route may exist.", "lab_check": "The barriers are unchecked, as we found no measured one for a metal's passage through a known opening. Against related measurements, mostly on supported sheets or bulk crystals, r²SCAN+rVV10 missed two of our marks. Taking a top under the free atom's energy plus 0.3 eV as passable, it gave 4 of 5 reported outcomes (3 of them inferred with DFT's help), but not the only one that was blocked, Au at bilayer silica. For K on graphene it gave a binding 46% (0.46 eV) stronger, and a height just over 7% lower, than those on graphite, against marks of 25% and 7%. It met our marks on 6 bond lengths in graphene's holes (1.2% off on average; 4 are EXAFS fits of N-doped carbon powders) and on adatoms' sites and magnetism (5 of 6 right, but not Co's site).", "known_errors": "The search can miss a lower path or minimum. A second one, with other random starts and twice the effort, moved 5 of 58 random cases' barriers by over 0.1 eV: one down by 0.4 eV (53%), and four up by 8 to 14%. Another learned potential led DFT to a barrier over 0.1 eV lower in 2 of 27 (by 4 to 5%), and to such a deeper minimum in 1 of 28 (by 7% of its binding). Cells about twice as large moved 10 barriers by 0.05 eV on average (1.5% of their mean, but 45% of the smallest), and their binding energies by up to 7%, though the cases that depend most on the k-mesh weren't among them. In 4 cases VASP, on the same structures, differed by up to 0.02 eV in the barrier (at most 8%) and up to 0.13 eV in the binding energy (29% of that one).", "definitions": "A minimum counts if the guest has pulled none of the sheet's atoms from its place and lies within 3.1 Å of the defect's axis, or else only where no other was found. A landing is the lowest such one that an atom dropped from that side relaxed into, which can lie within the sheet, or at which the proposed paths stopped at over 0.5 Å from the middle on that side, if the way from there has the same top. A barrier is the path's top over that landing, so it leaves out the energy to get away again afterwards. The binding energy is the free atom's and the empty sheet's, less that of the deepest minimum that counts, which needn't lie on the path. A height is over the sheet's middle plane, as that lies about the atom. The solid metal is hcp Ti.", "empty_sheet": {"cell": "C66F6", "unstrained_lattice_constant_A": 2.455, "faces_are_alike": true, "widest_straight_channel_radius_to_the_nuclei_A": 1.74, "buckling_A": 0.48, "cell_moment_muB": {"r²SCAN+rVV10": 0.0, "HSE06+rVV10": 0.0, "rev-vdW-DF2": 0.0, "RPBE": 0.0}, "work_function_of_the_upper_face_eV": 4.32, "about": "This is the lowest form that was found from starts near the plain cut. One whose atoms have hopped to other sites could be lower.", "largest_move_as_the_opening_relaxed_A": 0.26}, "free_atom_moment_muB": {"r²SCAN+rVV10": 4.0, "HSE06+rVV10": 2.0, "rev-vdW-DF2": 3.47, "RPBE": 3.67}, "outcome": "A trap lies on the path, out of which the atom has to climb about 7.3 eV in r²SCAN+rVV10, more than the barrier from above.", "energies": {"barrier_from_above_eV": {"r²SCAN+rVV10": 0.51, "HSE06+rVV10": 0.66, "rev-vdW-DF2": 0.44, "RPBE": 0.44}, "binding_energy_eV": {"r²SCAN+rVV10": 1.85, "HSE06+rVV10": 1.64, "rev-vdW-DF2": 2.15, "RPBE": 1.48}, "top_over_the_free_atom_eV": {"r²SCAN+rVV10": -1.34, "HSE06+rVV10": -0.98, "rev-vdW-DF2": -1.71, "RPBE": -1.04}, "deepest_minimum_over_the_solid_metal_eV": {"r²SCAN+rVV10": 3.02}, "top_over_the_solid_metal_eV": {"r²SCAN+rVV10": 3.53}, "deepest_minimum_over_an_adatom_on_the_perfect_sheet_eV": {"r²SCAN+rVV10": -0.35, "HSE06+rVV10": -0.3, "rev-vdW-DF2": -0.39, "RPBE": -0.36}, "top_over_an_adatom_on_the_perfect_sheet_eV": {"r²SCAN+rVV10": 0.16, "HSE06+rVV10": 0.36, "rev-vdW-DF2": 0.05, "RPBE": 0.08}}, "agreement": {"barrier_from_above": "The 4 functionals span 0.22 eV (43% of r²SCAN+rVV10's value), and agree on the sign.", "binding_energy": "The 4 functionals span 0.67 eV (36% of r²SCAN+rVV10's value), and agree on the sign.", "top_over_the_free_atom": "The 4 functionals span 0.73 eV (54% of r²SCAN+rVV10's value), and agree on the sign."}, "landing_from_above": {"height_A": 1.83, "nearest_neighbours_A": {"C": [1.98, 2.37, 2.44], "F": [2.15, 2.15]}, "guest_hirshfeld_moment_muB": 1.74, "guest_bader_charge_e": 1.19, "largest_move_of_a_sheet_atom_A": 0.64, "cell_moment_muB": {"r²SCAN+rVV10": 2.0, "HSE06+rVV10": 2.0, "rev-vdW-DF2": 1.95, "RPBE": 1.96}, "work_function_of_the_upper_face_eV": 3.45}, "top_of_the_path": {"height_A": 1.76, "nearest_neighbours_A": {"F": [1.98, 2.16], "C": [1.98, 2.39, 2.41]}, "guest_hirshfeld_moment_muB": 1.46, "guest_bader_charge_e": 1.33, "largest_move_of_a_sheet_atom_A": 0.63, "cell_moment_muB": {"r²SCAN+rVV10": 2.0, "HSE06+rVV10": 2.0, "rev-vdW-DF2": 2.0, "RPBE": 2.0}, "work_function_of_the_upper_face_eV": 3.5, "energy_of_bending_the_sheet_alone_eV": 2.22}, "lower_minimum_with_an_atom_of_the_sheet_out_of_its_place": {"under_the_deepest_that_counts_eV": 6.8, "height_A": -0.0, "from_the_axis_A": 0.98, "nearest_neighbours_A": {"F": [1.8, 1.8, 2.16, 2.17], "C": [2.08, 2.08]}, "sheet_bonds_opened": ["C–F from 1.33 to 2.75 Å", "C–F from 1.33 to 2.75 Å"]}, "path": {"about": "From above to below, in r²SCAN+rVV10, without the finer mesh. Energies count from the landing from above, and the images' include the smearing's entropy.", "steps": [{"minimum_eV": 0.0, "height_A": 1.83, "nearest_neighbours_A": {"C": [1.98, 2.37, 2.44], "F": [2.15, 2.15]}}, {"hop": "climbed", "top_eV": 0.51, "images_height_A": [1.83, 1.76, 0.16, 0.19, 0.59, 0.26, 0.14, -0.0], "images_eV": [0.0, 0.51, -5.66, -5.23, -4.3, -4.77, -5.19, -6.79], "images_cell_moment_muB": [2.0, 2.0, 0.0, 1.0, 2.0, 1.0, 1.1, 0.0], "its_dips_relaxed": [{"minimum_eV": -6.79, "height_A": 0.0, "nearest_neighbours_A": {"F": [1.8, 1.8, 2.16, 2.17], "C": [2.08, 2.08]}}]}, {"minimum_eV": -6.8, "height_A": -0.0, "nearest_neighbours_A": {"F": [1.8, 1.8, 2.16, 2.17], "C": [2.08, 2.08]}}, {"hop": "climbed", "top_eV": 0.51, "images_height_A": [-0.0, -0.04, -0.07, -0.69, -1.43, -1.76, -1.83], "images_eV": [-6.79, -6.75, -6.5, -3.76, -1.57, 0.51, 0.0], "images_cell_moment_muB": [0.0, 0.0, 0.0, 0.0, 0.0, 2.0, 2.0]}, {"minimum_eV": 0.0, "height_A": -1.83, "nearest_neighbours_A": {"C": [1.98, 2.37, 2.44], "F": [2.15, 2.15]}}], "crosses_this_far_from_the_axis_A": 1.0}, "structures": {"about": "Cartesian positions in Å, from r²SCAN+rVV10, of the guest and of 24 of the sheet's atoms about its way.", "cell": [[14.728, 0.0, 0.0], [-7.364, 12.755, 0.0], [0.0, 0.0, 14.0]], "empty": ["C -1.23 3.56 0.01", "C 0.00 2.94 0.24", "C 2.47 -2.84 0.01", "C 2.54 -1.47 0.24", "C 2.54 1.47 -0.24", "C 3.69 0.72 -0.01", "C 1.23 3.56 0.01", "C 2.47 2.84 -0.01", "C 1.23 4.97 -0.11", "C 3.69 -0.72 0.01", "C 4.92 -1.42 -0.11", "C 4.92 1.42 0.11", "C 3.69 3.55 0.11", "C -2.54 -1.47 0.24", "C -2.54 1.47 -0.24", "C -2.47 2.84 -0.01", "C 0.00 -2.94 -0.24", "C 1.23 -3.56 -0.01", "F -1.50 -0.87 0.82", "F -1.50 0.87 -0.82", "F 0.00 1.74 0.82", "F 1.50 0.87 -0.82", "F 1.50 -0.87 0.82", "F 0.00 -1.74 -0.82"], "landing_from_above": ["Ti 1.86 1.11 1.62", "C -1.23 3.55 -0.05", "C 0.00 2.95 0.14", "C 2.46 -2.85 0.04", "C 2.56 -1.49 0.26", "C 2.46 1.42 -0.24", "C 3.68 0.72 0.15", "C 1.23 3.57 0.04", "C 2.47 2.84 0.01", "C 1.23 4.98 -0.06", "C 3.70 -0.72 0.14", "C 4.92 -1.43 0.00", "C 4.92 1.42 0.14", "C 3.69 3.55 0.12", "C -2.55 -1.46 0.21", "C -2.56 1.47 -0.32", "C -2.48 2.83 -0.08", "C 0.00 -2.94 -0.25", "C 1.22 -3.57 -0.01", "F -1.50 -0.84 0.77", "F -1.54 0.86 -0.93", "F 0.02 1.65 0.65", "F 1.79 0.97 -1.38", "F 1.45 -0.84 0.83", "F 0.01 -1.74 -0.84"], "top_of_the_path": ["Ti 1.89 1.19 1.54", "C -1.24 3.55 -0.11", "C -0.01 2.93 -0.10", "C 2.45 -2.83 0.04", "C 2.56 -1.47 0.23", "C 2.48 1.41 -0.34", "C 3.69 0.72 0.01", "C 1.23 3.56 -0.10", "C 2.47 2.84 -0.09", "C 1.22 4.97 -0.11", "C 3.71 -0.71 0.08", "C 4.93 -1.43 -0.02", "C 4.92 1.42 0.08", "C 3.69 3.55 0.03", "C -2.55 -1.47 0.28", "C -2.55 1.46 -0.27", "C -2.48 2.84 -0.10", "C -0.01 -2.94 -0.22", "C 1.21 -3.56 0.01", "F -1.50 -0.87 0.86", "F -1.50 0.84 -0.81", "F 0.05 1.64 0.98", "F 1.73 0.93 -1.41", "F 1.46 -0.78 0.76", "F -0.02 -1.74 -0.81"]}, "run_times": ["relaxation with r²SCAN+rVV10 in our DFT code (2 atoms): 4 s on 8 vCPUs (AMD EPYC).", "starting structures, relaxed by the learned potential PET-MAD-S 1.6 (72 atoms): 56 s on 4 vCPUs (AMD EPYC).", "r²SCAN+rVV10 relaxations in our DFT code, with searches for lower electronic states, 16 runs (72 to 73 atoms): 156 to 499 s each on 16 vCPUs (AMD EPYC).", "a search for resting places and paths, by the learned potential PET-MAD-S 1.6 (73 atoms): 1,264 s on 8 vCPUs (AMD EPYC).", "r²SCAN+rVV10 climbing elastic band in our DFT code, with a search for lower electronic states at its top, 3 runs (73 atoms): 1,113 to 1,680 s each on 16 vCPUs (AMD EPYC).", "single points in our DFT code, with searches for lower electronic states, by r²SCAN+rVV10, rev-vdW-DF2, RPBE, 4 runs (1 to 73 atoms): 329 to 415 s each on 16 vCPUs (AMD EPYC).", "HSE06+rVV10 single point in our DFT code, started from r²SCAN+rVV10's, with searches for lower electronic states, 3 runs (1 to 73 atoms): 21 to 44 s each on one H200.", "single points in our DFT code, with searches for lower electronic states, by r²SCAN+rVV10 (72 atoms): 79 s on 16 vCPUs (AMD EPYC).", "r²SCAN+rVV10 single points of the free atom in our DFT code, from 2 starts of its spin, with searches for lower electronic states (1 atoms): 139 s on 8 vCPUs (AMD EPYC).", "rev-vdW-DF2 single points of the free atom in our DFT code, from 2 starts of its spin, with searches for lower electronic states (1 atoms): 98 s on 8 vCPUs (AMD EPYC).", "RPBE single points of the free atom in our DFT code, from 2 starts of its spin, with searches for lower electronic states (1 atoms): 67 s on 8 vCPUs (AMD EPYC).", "HSE06+rVV10 single points of the free atom in our DFT code, from 2 starts of its spin, with searches for lower electronic states (1 atoms): 288 s on 8 vCPUs (AMD EPYC).", "HSE06+rVV10 single point in our DFT code, started from r²SCAN+rVV10's, with searches for lower electronic states (72 atoms): 44 s on one H100.", "r²SCAN+rVV10 relaxation of the solid metal in our DFT code (2 atoms): 13 s on 8 vCPUs (AMD EPYC)."]}